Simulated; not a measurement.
{"formula": "La4YSb5", "space_group": "I4/m", "property": "orbital make-up of the electronic states", "method": {"name": "r²SCAN+rVV10, with Löwdin's projections of the states", "program": "our DFT code", "known_error": "In our tests on 61 crystals, our DFT code and VASP agreed within 0.05 eV on a centre and 1 point on a share nine times in ten, but another choice of orbitals often changes a share by 10 to 60% of itself, and typically moves a centre by 0.1 eV, or by 0.3 for an early metal's d and 0.7 for a metal's p."}, "notes": ["Our DFT code projects the states on free atoms' orbitals, made orthogonal by Löwdin's method, and our own script averages over energy, so counts and shares are approximate.", "A shell's centre is the mean energy of the middle 80% of its filled states, over all its element's atoms, and its marks are the means around their 10% and 90% points. Its count includes its share of the bonds, so a formally empty shell has one too.", "Energies are from the Fermi level, and states are counted down to −12 eV, or −17 for La 5d, Y 4d, Sb 5s and Sb 5p. A shell may have gaps between its marks, so its centre is a mean and needn't be a level. Weight in a distant band can pull a mark far out, and the centre too.", "Densities of states are of both spins, and are converged to about 5%, except beside narrow peaks and in dips. Those at the Fermi level are averaged over about 0.1 eV, so beside a steep edge they take in its tail.", "The rest of the states lies in shells that aren't named, such as most elements' outer s, or in no orbital, as between the atoms. Most metals' empty p shells aren't projected on, so their neighbours' counts and shares take in part of that weight.", "The d shells of La and Y are wide enough to take in part of the neighbours' states, so their weight in the filled states and at the Fermi level can be too high.", "The f shell of La is empty in the free atom, so its count is mixed in from other states, and its weight in the filled states and at the Fermi level depends much on the projection.", "These states are calculated without spin–orbit coupling, which would split Sb 5p."], "structure": {"cell": {"a": 10.216, "c": 6.473}, "sites": [["La", "8h", 0.2001, 0.4025, 0], ["Y", "2a", 0, 0, 0], ["Sb", "2b", 0, 0, 0.5], ["Sb", "8h", 0.0981, 0.707, 0]], "relaxed_in": "r²SCAN+rVV10", "starting_structure": "a calculated one from the Alexandria database"}, "values": {"filled_shells": {"La 5d": {"electrons_per_atom": 2.0, "centre_eV": null, "lower_mark_eV": null, "upper_mark_eV": -1.0}, "La 4f": {"electrons_per_atom": 0.2, "centre_eV": -1.21, "lower_mark_eV": -3.8, "upper_mark_eV": -0.4}, "Y 4d": {"electrons_per_atom": 1.8, "centre_eV": null, "lower_mark_eV": null, "upper_mark_eV": -1.0}, "Sb 5s": {"electrons_per_atom": 1.5, "centre_eV": -8.56, "lower_mark_eV": -8.9, "upper_mark_eV": -8.2}, "Sb 5p": {"electrons_per_atom": 3.8, "centre_eV": -1.74, "lower_mark_eV": -2.8, "upper_mark_eV": -0.8}}, "states_at_the_fermi_level_per_eV_per_atom": 0.085, "mean_states_per_eV_per_atom_in_ranges_from_the_fermi_level": {"−1.5 to 0 eV": 0.74, "−0.3 to 0 eV": 0.088, "0 to 0.3 eV": 0.09, "0 to 1.5 eV": 0.32}, "shares_at_the_fermi_level_percent": {"Sb 5p": 41, "La 5d": 39, "La 4f": 10, "Y 4d": 8, "the rest": 2}, "states_at_the_fermi_level_per_eV_per_atom_of_its_element": {"La 5d": 0.083, "La 4f": 0.021, "Y 4d": 0.065, "Sb 5s": 0.0, "Sb 5p": 0.07}}, "ground_state": {"method": "r²SCAN+rVV10", "program": "our DFT code", "energy_above_hull_meV_per_atom": 13, "magnetic_order": "none"}, "notes_on_the_results": {"notes": ["Part of La 5d lies far down, among the s bands, which pull its lower mark down to −7.2 eV, and can pull its centre too, which comes out at −2.16 eV, so neither is given as a value.", "Part of Y 4d lies far down, among the s bands, which pull its lower mark down to −6.7 eV, and can pull its centre too, which comes out at −1.98 eV, so neither is given as a value.", "Within 1.5 eV of the Fermi level the density of states, per eV and atom and averaged over about 0.1 eV, is highest (2.13) at the lower end of that range. Within 1.5 eV of the Fermi level it is lowest (0.073) at −0.05 eV.", "The remaining notes are on the crystal's structure and ground state.", "Spin–orbit coupling takes the ground state's density of states at the Fermi level from 0.09 to 0.11 per eV per atom."]}, "run_times": {"this_property": ["Our DFT code, r²SCAN+rVV10 single point with density of states (10 atoms, 7×7×7 k-mesh, 12×12×12 k-mesh for the density of states): 56 s on 16 vCPUs (AMD EPYC)."]}}